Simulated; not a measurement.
{"formula": "CaBiO(CO3)F", "space_group": "Pcca", "property": "self-trapping of a carrier as a small polaron", "of": {"carrier": "hole"}, "method": {"name": "r²SCAN supercell at one k-point, searched from several distortions in PBEsol, with the carrier's self-interaction avoided by taking its energy from an orbital of the distorted, neutral cell and its forces from a run with a twentieth of it, and corrected for the cell's size", "program": "VASP 6.6.1, with our DFT code for the permittivities, and pydefect 0.10.1 for the correction", "known_error": "In 34 cases in oxides and halides, of which only three were free holes, it agreed with measurement on whether a carrier traps itself."}, "notes": ["The values leave out spin–orbit coupling.", "The remaining notes are on the crystal's structure and ground state.", "With spin–orbit coupling a gap in r²SCAN is usually too narrow, so it needn't be nearer the real one than the gap without."], "caution": "Some of these results are doubtful; see the notes after them.", "structure": {"cell": {"a": 5.354, "b": 13.591, "c": 5.359}, "sites": [["Ca", "4c", 0, 0.4006, 0.25], ["Bi", "4c", 0, 0.0945, 0.25], ["C", "4c", 0, 0.7439, 0.25], ["O", "4c", 0, 0.8406, 0.25], ["O", "4d", 0.25, 0, 0.0027], ["O", "8f", 0.1482, 0.3007, 0.8973], ["F", "4e", 0.25, 0.5, 0.0125]], "relaxed_in": "r²SCAN", "starting_structure": "a measured one from the Crystallography Open Database"}, "values": {"trapping_energy_eV": null}, "ground_state": {"method": "r²SCAN", "program": "our DFT code", "energy_above_hull_meV_per_atom": 0, "magnetic_order": "none"}, "notes_on_the_results": {"notes": ["By its imaginary polar vibration the perfect crystal would distort at 0 K, and these numbers are for the undistorted form.", "The supercell has 128 atoms, and its images lie 10.7 Å apart. In that cell, at one mean-value k-point, away from Γ, VASP relaxed seven starting distortions with PBEsol, and then with r²SCAN the lowest that stayed localised. In r²SCAN, at that k-point, the undistorted cell's highest filled orbital is 100% on O, counting only what lies within spheres about the atoms. The hole's level is the energy of the highest filled orbital of the distorted, neutral cell.", "Self-trapping energy: not settled, since the hole's distortion sets off an instability of the crystal, which in PBEsol lowers the supercell's energy by 0.18 eV even without the hole.", "In the lowest state whose relaxation finished in r²SCAN, the hole gains 1.06 eV over a free one at the valence-band top, and its level lies 2.37 eV above that edge. That energy includes anything that the crystal would gain by the same distortion without the hole. These numbers, and the structure below, are only for information and may be wrong.", "The carrier is shared by two O, which close from 2.25 to 2.11 Å and hold 44% of its orbital each.", "These energies already include pydefect's correction for the cell's small size, mostly for the ions' polarisation beyond it. It lowers the hole's energy by 0.48 eV and deepens its level by 0.96 eV, but those parts depend on the supercell. The correction uses a high-frequency permittivity of 3.4 to 4.0 by axis, and a static permittivity taken as 11 to over 200 by axis. In our DFT code's perturbation theory with r²SCAN a polar vibration is imaginary, at 50i cm⁻¹, so the crystal has no static permittivity of its own, and that vibration is taken as real and very soft.", "The remaining notes are on the crystal's structure and ground state.", "Without spin–orbit coupling, a wide gap in r²SCAN of an oxide of Bi is typically within about 10% of the measured edge of absorption."]}, "run_times": {"this_property": ["Our DFT code, r²SCAN single point (32 atoms, 36 k-points): 18 s on 4 vCPUs (AMD EPYC).", "Our DFT code, r²SCAN single point (32 atoms, 100 k-points): 11 s on 16 vCPUs (AMD EPYC).", "Our DFT code, r²SCAN DFPT Γ-point phonons, permittivity and Born charges with their ground state (32 atoms, 36 k-points, further k-points of its own for the field's response): 2.8 min on 16 vCPUs (AMD EPYC).", "pydefect, finite-size charge corrections, 9 runs: 7 to 13 s each on 4 vCPUs, summing to 89 s."]}}